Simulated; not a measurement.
{"series": "Loss of NEtMe from MCl2(NEtMe) as a radical, in the gas", "what_changes": "the central atom, M", "about": "These values are gathered from the members' own records, and the series may have further members that aren't given here. A pair of members is compared in the methods that have both. The methods disagree on it if two put it in opposite orders, each by more than any stated margin, and it's otherwise too close to tell if one is within that margin. Signs are counted likewise. A percentage is null where the mean size is within the margin. Agreement between methods doesn't show that they're right.", "quantities": [{"quantity": "the reaction's enthalpy at 298 K, in kJ/mol", "methods_and_checks": [{"for": ["ScCl2(NEtMe)", "YCl2(NEtMe)", "LaCl2(NEtMe)"], "about": "Single points, in Gaussian bases, on PBE0-D3(BJ) structures, with shared vibrational and spin–orbit terms. CCSD(T) is in a triple-zeta basis, with MP2's correction to quadruple zeta. A member may never have been made. The check that follows covers only the members that are marked as within it. On 30 measured transition metals' bond enthalpies (nearly all to F, Cl or methyl, and none of them to Zr or Hf), ωB97M-V is off by a mean of 18 kJ/mol (4.8%), and passes the marks that were set beforehand."}, {"for": ["BCl2(NEtMe)", "AlCl2(NEtMe)", "GaCl2(NEtMe)", "InCl2(NEtMe)", "PCl2(NEtMe)", "AsCl2(NEtMe)", "SbCl2(NEtMe)", "BiCl2(NEtMe)"], "about": "Single points, in Gaussian bases, on PBE0-D3(BJ) structures, with shared vibrational and spin–orbit terms. CCSD(T) is in a triple-zeta basis, with MP2's correction to quadruple zeta. A member may never have been made. The check that follows covers only the members that are marked as within it. On 36 measured main-group bond enthalpies (nearly all to H, halogens or alkyls, and none of them to Ga or In), ωB97M-V is off by a mean of 10 kJ/mol (3.1%), and passes the marks that were set beforehand."}], "members": [{"member": "ScCl2(NEtMe)", "ωB97M-V": 362.3, "PBE0-D3(BJ)": 360.0, "r²SCAN-D4": 357.3, "ωB97M(2)": 376.1, "CCSD(T)": 387.2}, {"member": "YCl2(NEtMe)", "ωB97M-V": 370.5, "PBE0-D3(BJ)": 355.9, "r²SCAN-D4": 349.1, "ωB97M(2)": 366.1, "CCSD(T)": 375.3}, {"member": "LaCl2(NEtMe)", "ωB97M-V": 374.7, "PBE0-D3(BJ)": 357.0, "r²SCAN-D4": 347.3, "ωB97M(2)": 369.9, "CCSD(T)": 369.8}, {"member": "BCl2(NEtMe)", "ωB97M-V": 527.0, "PBE0-D3(BJ)": 503.6, "r²SCAN-D4": 480.8, "ωB97M(2)": 529.9, "CCSD(T)": 523.2}, {"member": "AlCl2(NEtMe)", "ωB97M-V": 391.8, "PBE0-D3(BJ)": 365.5, "r²SCAN-D4": 356.3, "ωB97M(2)": 392.1, "CCSD(T)": 393.7}, {"member": "GaCl2(NEtMe)", "ωB97M-V": 304.5, "PBE0-D3(BJ)": 292.3, "r²SCAN-D4": 281.2, "ωB97M(2)": 318.8, "CCSD(T)": 323.2}, {"member": "InCl2(NEtMe)", "ωB97M-V": 233.4, "PBE0-D3(BJ)": 216.2, "r²SCAN-D4": 204.9, "ωB97M(2)": 242.4, "CCSD(T)": 240.5}, {"member": "PCl2(NEtMe)", "ωB97M-V": 305.3, "PBE0-D3(BJ)": 288.3, "r²SCAN-D4": 272.2, "ωB97M(2)": 311.4, "CCSD(T)": 304.4}, {"member": "AsCl2(NEtMe)", "ωB97M-V": 246.0, "PBE0-D3(BJ)": 239.1, "r²SCAN-D4": 226.5, "ωB97M(2)": 260.6, "CCSD(T)": 254.9}, {"member": "SbCl2(NEtMe)", "ωB97M-V": 230.4, "PBE0-D3(BJ)": 223.6, "r²SCAN-D4": 212.2, "ωB97M(2)": 244.2, "CCSD(T)": 240.5}, {"member": "BiCl2(NEtMe)", "ωB97M-V": 181.5, "PBE0-D3(BJ)": 178.7, "r²SCAN-D4": 170.0, "ωB97M(2)": 196.8, "CCSD(T)": 196.1}], "agreement": {"margin": 4.0, "all methods": {"on_each_member's_sign": {"agree": 11, "disagree": 0}, "on_each_pair's_order": {"agree": 49, "disagree": 3, "too_close_to_tell": 3}}, "PBE0-D3(BJ) against ωB97M-V": {"on_each_member's_sign": {"agree": 11, "disagree": 0}, "on_each_pair's_order": {"agree": 50, "disagree": 1, "too_close_to_tell": 4}, "mean_difference": -13.4, "mean_absolute_difference_as_percent_of_the_mean_size": 4.2, "mean_absolute_difference_in_changes_between_members_as_percent_of_their_mean_size": 8.4}, "r²SCAN-D4 against ωB97M-V": {"on_each_member's_sign": {"agree": 11, "disagree": 0}, "on_each_pair's_order": {"agree": 49, "disagree": 2, "too_close_to_tell": 4}, "mean_difference": -24.5, "mean_absolute_difference_as_percent_of_the_mean_size": 7.6, "mean_absolute_difference_in_changes_between_members_as_percent_of_their_mean_size": 11.9}, "ωB97M(2) against ωB97M-V": {"on_each_member's_sign": {"agree": 11, "disagree": 0}, "on_each_pair's_order": {"agree": 50, "disagree": 2, "too_close_to_tell": 3}, "mean_difference": 7.35, "mean_absolute_difference_as_percent_of_the_mean_size": 2.8, "mean_absolute_difference_in_changes_between_members_as_percent_of_their_mean_size": 8.0}, "CCSD(T) against ωB97M-V": {"on_each_member's_sign": {"agree": 11, "disagree": 0}, "on_each_pair's_order": {"agree": 50, "disagree": 3, "too_close_to_tell": 2}, "mean_difference": 7.4, "mean_absolute_difference_as_percent_of_the_mean_size": 2.9, "mean_absolute_difference_in_changes_between_members_as_percent_of_their_mean_size": 9.9}}}, {"quantity": "the length of the bond that breaks, in Å", "methods_and_checks": ["Relaxed in PBE0-D3(BJ), in the DFT code. On 33 measured gas-phase bond lengths, PBE0-D3(BJ) is off by a mean of 0.009 Å (0.5%), and passes the marks that were set beforehand."], "members": [{"member": "ScCl2(NEtMe)", "PBE0-D3(BJ)": 1.936}, {"member": "YCl2(NEtMe)", "PBE0-D3(BJ)": 2.1}, {"member": "LaCl2(NEtMe)", "PBE0-D3(BJ)": 2.203}, {"member": "BCl2(NEtMe)", "PBE0-D3(BJ)": 1.387}, {"member": "AlCl2(NEtMe)", "PBE0-D3(BJ)": 1.752}, {"member": "GaCl2(NEtMe)", "PBE0-D3(BJ)": 1.786}, {"member": "InCl2(NEtMe)", "PBE0-D3(BJ)": 1.989}, {"member": "PCl2(NEtMe)", "PBE0-D3(BJ)": 1.653}, {"member": "AsCl2(NEtMe)", "PBE0-D3(BJ)": 1.804}, {"member": "SbCl2(NEtMe)", "PBE0-D3(BJ)": 1.985}, {"member": "BiCl2(NEtMe)", "PBE0-D3(BJ)": 2.11}]}]}